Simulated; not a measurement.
{"formula": "Ho2(C2O4)(HPO3)2·4H2O", "space_group": "P-1", "property": "effective masses", "method": {"name": "r²SCAN without spin–orbit coupling or phonons, as the bare bands' conductivity masses, averaged over each edge's carriers at 300 K", "program": "Our DFT code and BoltzTraP2 26.3.1"}, "notes": ["A carrier's mass is the harmonic mean over directions.", "The distance to the next band is the least at one k-point, among the states within 0.1 eV of the edge.", "A density-of-states mass gives the effective density of states at 300 K, and can lie under the conductivity mass where a band isn't parabolic.", "Real 4f levels, which are left out, can lie within the gap, and then take the place of a band edge.", "Values are capped at 50 mₑ. A heavier mass is only rough, and the interpolation's noise can make it far too light.", "Coordinates of k are in the reciprocal axes of the conventional cell.", "The remaining notes are on the crystal's structure and ground state.", "Ho is calculated as trivalent, with its 4f electrons held in the core, so their moment and levels are left out. Its PAW file is pslibrary's, regenerated with an added f projector that was set by agreement with VASP.", "The gap in r²SCAN is usually too narrow, but the 4f levels that are left out, above all Pr's and Tb's, can really lie inside a wide gap, and make the real one narrower still."], "caution": "Some of these results are doubtful; see the notes after them.", "structure": {"cell": {"a": 6.418, "b": 6.822, "c": 7.514, "alpha": 110.7, "beta": 94.67, "gamma": 90.93}, "sites": [["Ho", "2i", 0.1234, 0.2214, 0.4339], ["H", "2i", 0.1663, 0.5163, 0.8183], ["H", "2i", 0.276, 0.3213, 0.8533], ["H", "2i", 0.3906, 0.7097, 0.2963], ["H", "2i", 0.5473, 0.1527, 0.932], ["H", "2i", 0.5426, 0.7629, 0.8721], ["C", "2i", 0.065, 0.9078, 0.0011], ["P", "2i", 0.3323, 0.747, 0.4797], ["O", "2i", 0.06, 0.7558, 0.8456], ["O", "2i", 0.1653, 0.9236, 0.1553], ["O", "2i", 0.1797, 0.5679, 0.4702], ["O", "2i", 0.1991, 0.9425, 0.5372], ["O", "2i", 0.2005, 0.3693, 0.7584], ["O", "2i", 0.4241, 0.2126, 0.993], ["O", "2i", 0.4685, 0.2296, 0.3898]], "relaxed_in": "r²SCAN", "starting_structure": "a measured one from the Crystallography Open Database"}, "values": {"electron_mass_mₑ": 12, "electron_masses_by_direction_mₑ": {"at 9° from [011]": 6.8, "at 9° from the normal to the bc plane": 11, "at 6° from [01−1]": "over 50"}, "electron_density_of_states_mass_mₑ": 11, "effective_density_of_conduction_states_at_300_K_per_cm3": 9e+20, "conduction_bottom_at": "zone-boundary point k = (0, 0.5, −0.5)", "distance_to_the_next_conduction_band_eV": 2.46, "hole_mass_mₑ": 12, "hole_masses_by_direction_mₑ": {"at 10° from c": 5.3, "at 26° from [1−1−1]": 30, "at 22° from [110]": "over 50"}, "hole_density_of_states_mass_mₑ": 12, "effective_density_of_valence_states_at_300_K_per_cm3": 1.1e+21, "valence_top_at": "zone-boundary point k = (0.5, −0.5, 0)", "distance_to_the_next_valence_band_eV": 0.04}, "ground_state": {"method": "r²SCAN", "program": "our DFT code", "energy_above_hull_meV_per_atom": 113, "magnetic_order_without_4f_moments": "none"}, "notes_on_the_results": {"notes": ["Electrons, whose edge lies at the zone-boundary point k = (0, 0.5, −0.5): 6.80 mₑ at 9° from [011], 11.4 at 9° from the normal to the bc plane and 180 at 6° from [01−1], with a harmonic mean of 12.5. Their density-of-states mass, with all bands and valleys, is 10.9 mₑ. At the edge's own wavevector, the next band lies 2.61 eV higher. Among the states within 0.1 eV of the edge, that vertical distance falls to about 2.46 eV.", "Holes, whose edge lies at the zone-boundary point k = (0.5, −0.5, 0): 5.28 mₑ at 10° from c, 29.6 at 26° from [1−1−1] and 54 at 22° from [110], with a harmonic mean of 12.4. Their density-of-states mass, with all bands and valleys, is 12.1 mₑ. At the edge's own wavevector, the next band lies 0.45 eV lower. Among the states within 0.1 eV of the edge, that vertical distance falls to about 0.04 eV."], "on_the_method": {"known_error": "We have no test on bands as narrow as its electrons' and holes', whose masses depend strongly on the functional, and whose real carriers often hop as small polarons."}}, "run_times": {"this_property": ["Our DFT code, r²SCAN single point with band energies, 4 runs (30 atoms, 36 k-points): from 12 s (bands at 91 k-points) to 20 s (bands at 320 k-points) on 16 vCPUs (AMD EPYC), summing to 70 s.", "BoltzTraP2, band interpolation and Boltzmann transport (30 atoms, 4 bands, 349 irreducible k-points): 4 s on 4 vCPUs (Intel Xeon).", "Together these used 19 vCPU-minutes."]}}